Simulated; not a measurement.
{"formula": "Zr6CoGa2", "space_group": "P-62m", "property": "electric field gradients and quadrupole couplings", "method": {"name": "r²SCAN", "program": "dft", "known_error": "In our tests on 74 crystals, none a known magnet or with a U, 83 quadrupole couplings lay typically 10% from the measured ones, but small ones can be far off, and in four salts with nearly degenerate d orbitals Fe's Mössbauer splittings were mostly 1.6 to 3 times too large."}, "notes": ["The gradients are for atoms at rest. Vzz is the tensor's principal value of largest size. A coupling is the size of eQVzz/h, for the isotope's tabulated quadrupole moment Q (Stone, IAEA, INDC(NDS)-0833, 2021). A site's number counts its element's sites in the structure's order.", "The gradients are those of the magnetic state, whose order, uneven filling of the orbitals or slight distortion can give a site a gradient or an asymmetry that the structure's symmetry forbids. Where it makes a site's atoms differ, the largest is given. An NQR line leaves out the hyperfine field of that order, which would split it.", "The remaining notes are on the crystal's structure and ground state.", "r²SCAN puts the magnetic metals Cr, Fe and Co too low in energy beside many of their compounds, so one that has been made can seem unstable, most of all where that element is among its competing phases."], "caution": "Some of these results are doubtful; see the notes after them.", "structure": {"cell": {"a": 7.829, "c": 3.363}, "sites": [["Zr", "3f", 0.4049, 0, 0], ["Zr", "3g", 0.7523, 0, 0.5], ["Co", "1a", 0, 0, 0], ["Ga", "2d", "1/3", "2/3", 0.5]], "relaxed_in": "r²SCAN", "starting_structure": "a calculated one from the Materials Project"}, "values": {"sites": {"Zr1": {"Vzz_1e21_V_per_m2": -8.24, "asymmetry": 0.06, "isotope": "91Zr", "quadrupole_coupling_size_MHz": 35.1, "highest_NQR_line_MHz": 10.5}, "Zr2": {"Vzz_1e21_V_per_m2": 2.17, "asymmetry": 0.06, "isotope": "91Zr", "quadrupole_coupling_size_MHz": 9.22, "highest_NQR_line_MHz": 2.76}, "Co": {"Vzz_1e21_V_per_m2": 9.27, "asymmetry": 0.0, "isotope": "59Co", "quadrupole_coupling_size_MHz": 94.1, "highest_NQR_line_MHz": 20.2}, "Ga": {"Vzz_1e21_V_per_m2": 9.22, "asymmetry": 0.0, "Vzz_axis": "along c", "isotope": "69Ga", "quadrupole_coupling_size_MHz": 38.1, "highest_NQR_line_MHz": 19.1}}}, "ground_state": {"method": "r²SCAN", "program": "dft", "energy_above_hull_meV_per_atom": 11, "magnetic_order": "ferromagnetic", "kind_of_order_is_decided_in_this_method": false}, "notes_on_the_results": {"notes": ["By Löwdin's projections, Ga's p orbital along the axis of Vzz holds 0.73 electrons, and the two across it 0.96 each on average. These counts move charge from anions to cations, so they compare only between sites with like neighbours, and to about 0.03 electron. They can explain a change of tens of percent in a gradient, but no smaller one.", "At Zr1, Zr2 and Co, a coarser mesh of k-points may change the gradient by up to a quarter, or by 0.04 × 10²¹ V/m² where it is small.", "The remaining notes are on the crystal's structure and ground state.", "The magnetic order is undecided, since the lowest states are too close to rank with confidence. DFT often gives a metal weak moments that the real one lacks, so this one's may not be real."]}, "run_times": {"this_property": ["r²SCAN single point with electric field gradients, 2 runs (9 atoms, spin-polarised): 29 s (1,216 k-points) and 2.8 min (2,904 k-points) on 16 vCPUs.", "r²SCAN single point (9 atoms, 735 k-points, spin-polarised): 24 s on 16 vCPUs (AMD EPYC).", "Together these used 59 vCPU-minutes."]}}